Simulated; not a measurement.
{"material": "amorphous Si₉₄Ca₆ oxynitride with 52% N", "nominal_atomic_percent": {"Ca": 2.36, "N": 31.52, "O": 29.1, "Si": 37.01}, "how_its_cells_were_made": "The learned potential PET-MAD-S 1.6 cooled 6 melts of about 102 atoms (starting temperature 3700 to 4200 K) at 82 to 92 K/ps, with its pressure corrected to DFT's, to 45% of their starting temperature, and then to 300 K in a few ps. VASP, in r²SCAN+rVV10 without spin, then relaxed each glass's atoms and volume at 0 K. Springs kept the hot anions from pairing. So fast a quench leaves more disorder than a real glass has, and the composition may really crystallise or unmix.", "cell": "Number 3 of 6. One cell's values scatter about the glass's.", "atoms_in_the_cell": {"Ca": 2, "N": 32, "O": 30, "Si": 38}, "structure": {"method": "A learned potential's quench, last relaxed in r²SCAN+rVV10 by our DFT code.", "cubic_cell_side_angstrom": 10.68, "positions_angstrom": {"Ca": [[9.85, 0.74, 8.2], [4.86, 2.12, 2.63]], "N": [[3.71, 9.44, 7.84], [7.39, 1.25, 5.58], [2.28, 4.5, 2.69], [7.85, 8.11, 9.33], [5.53, 2.56, 7.25], [6.1, 6.52, 5.78], [4.2, 4.77, 6.85], [3.22, 0.94, 9.11], [8.74, 9.59, 4.8], [6.88, 5.2, 7.7], [4.59, 10.59, 3.56], [5.45, 9.67, 9.73], [7.63, 2.4, 8.54], [1.27, 5.07, 6.91], [1.18, 6.22, 0.78], [0.28, 8.32, 5.39], [4.11, 5.98, 0.83], [8.38, 2.7, 0.55], [2.14, 2.96, 7.95], [2.41, 5.65, 9.1], [10.4, 6.67, 8.9], [7.19, 10.42, 7.51], [5.91, 3.87, 1.44], [9.13, 3.2, 4.23], [8.61, 7.38, 6.7], [10.08, 9.21, 7.94], [1.84, 7.76, 7.35], [7.97, 0.1, 10.21], [4.61, 7.22, 8.04], [1.25, 3.06, 5.06], [3.95, 8.33, 5.32], [0.34, 1.81, 9.83]], "O": [[4.66, 8.6, 1.5], [10.59, 5.35, 3.25], [8.86, 6.91, 4.04], [2.51, 2.12, 2.77], [5.78, 1.65, 10.22], [5.52, 7.09, 3.29], [8.92, 0.22, 2.26], [6.34, 3.63, 5.02], [3.91, 3.16, 4.68], [4.03, 0.38, 0.97], [6.33, 9.13, 5.15], [3.6, 0.49, 6.0], [2.12, 9.8, 4.22], [7.93, 8.65, 1.31], [2.58, 3.0, 0.16], [6.39, 10.65, 1.73], [0.27, 2.96, 1.57], [8.59, 5.05, 5.51], [5.42, 4.32, 9.52], [1.78, 7.25, 3.25], [1.4, 10.56, 7.12], [0.01, 9.22, 2.94], [9.07, 6.45, 0.5], [7.11, 2.29, 2.98], [10.28, 2.46, 6.66], [10.24, 4.35, 10.18], [10.46, 0.85, 4.35], [3.11, 8.02, 10.18], [6.43, 6.64, 0.69], [8.1, 4.81, 2.6]], "Si": [[7.48, 3.5, 1.87], [6.86, 1.45, 7.22], [3.63, 10.04, 4.77], [3.47, 8.05, 6.93], [0.97, 3.41, 6.74], [1.12, 8.57, 3.94], [1.16, 6.36, 8.02], [4.96, 3.49, 5.91], [10.37, 2.35, 4.92], [10.13, 2.86, 0.15], [1.24, 5.88, 2.53], [1.87, 3.16, 1.63], [9.08, 5.16, 3.9], [9.23, 7.83, 8.25], [2.7, 6.47, 10.58], [2.45, 3.31, 3.96], [7.86, 7.45, 0.25], [4.59, 0.51, 10.11], [7.87, 10.26, 1.22], [7.09, 9.68, 9.12], [4.27, 8.54, 9.13], [4.88, 10.1, 2.04], [1.97, 2.14, 9.5], [7.65, 6.01, 6.36], [5.13, 7.1, 1.72], [6.41, 3.69, 8.32], [7.43, 10.17, 5.7], [10.43, 5.92, 10.46], [2.98, 0.2, 7.52], [5.5, 7.77, 4.81], [5.37, 5.99, 7.23], [5.34, 4.89, 0.35], [7.56, 2.61, 4.52], [0.71, 9.01, 6.95], [9.28, 7.97, 5.2], [7.43, 1.75, 10.13], [2.77, 4.57, 7.82], [9.69, 10.33, 3.58]]}}, "density": {"method": "The volume that VASP's r²SCAN+rVV10 gave after the learned potential's quench.", "known_error": "It was 4% from the measured density (root mean square) in 45 oxide glasses and dense films.", "g_per_cm3": 2.83}, "thermal_conductivity": {"method": "Calculated by the harmonic theory of Allen and Feldman, in r²SCAN+rVV10 without spin, by our plane-wave PAW DFT code. That relaxed the cell's atoms again at its volume, to 0.003 eV/Å, and found its force constants by perturbation theory, at 500 eV and Γ. They were interpolated to 4×4×4 wavevectors, with the long-ranged forces of the Born charges. A mode's diffusivity sums its couplings to the others by the heat flux, and we gave that sum's delta function a Gaussian's standard deviation of 1.7 meV, which is four spacings of the lower half of the modes. The modes have Bose–Einstein statistics, and the structure is frozen at every temperature. Anharmonicity, the long free paths of sound waves, any electrons' heat and a film's interfaces are left out.", "known_error": "It usually reads low, and it failed its check on films. For about 55 bulk oxide glasses at room temperature, it gave a median 0.8 of the measured value, and 0.65 to 1.1 for eight in ten. About a quarter of those were measured as diffusivities, which we multiplied by our own heat capacities. For 19 oxide and nitride films the median was 0.8 too, but that range was 0.5 to 1.6, and it predicted the changes between one laboratory's films no better than assuming none. In–Zn and In–Ga–Zn oxides read 0.45 to 0.75, and no oxide of Hf or Zr could be checked. Other temperatures are nearly unchecked, and the cold values can be much lower still, as Si₃N₄'s was at 100 K.", "at_300_k_w_per_m_k": 1.17, "along_x_y_and_z_at_300_k_w_per_m_k": [1.15, 1.13, 1.22], "by_temperature_w_per_m_k": {"100 K": 0.461, "150 K": 0.715, "200 K": 0.909, "250 K": 1.06, "300 K": 1.17, "400 K": 1.32, "500 K": 1.42, "600 K": 1.48}}, "dielectric_response": {"method": "Perturbation theory in r²SCAN+rVV10 by our DFT code, on a shifted 2×2×2 mesh, with the ions' part from the harmonic modes at Γ. One soft mode can dominate that part in a cell.", "known_error": "These weren't themselves checked against measurements. In 356 oxide cells both constants were a median 2% above those of a method in VASP, whose static constant erred by about 25% against measured oxides. That one was 1.6 to 1.8 times too high for five of nine films with much La or Zr, and only 0.4 to 0.6 of the four highest measured constants, those of Nb₂O₅, SrTa₂O₆, LaLuO₃ and a bismuth borate.", "electronic_dielectric_constant": 3.21, "static_dielectric_constant": 7.11, "mean_born_charges_e": {"Ca": 2.43, "N": -2.22, "O": -1.88, "Si": 3.23}}, "run_times": ["r²SCAN+rVV10 relaxation, perturbation theory with a field and Allen–Feldman sums in our DFT code (102 atoms): 379 s on 16 vCPUs (AMD EPYC)."]}